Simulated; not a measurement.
{"formula": "Pb5ZrTi4O15", "space_group": "Cmm2", "property": "point defect", "of": {"defect": "Bi on Pb's site", "site": ["Pb", "4e", 0, 0.2004, -0.0056]}, "method": {"name": "HSE06 supercell at one k-point, with the atoms held where r²SCAN left them after a search in PBEsol, and corrected for its size", "program": "VASP 6.6.1, with our DFT code for the band gap and the permittivities, and pydefect 0.10.1 for the correction"}, "notes": ["Charges from +1 to −1 were calculated, in a supercell of 100 atoms whose images lie 10.4 Å apart. There, at one mean-value k-point, away from Γ, VASP relaxed twelve defect structures with PBEsol, and then, with r²SCAN, the best at each charge that the defect held. A relaxation stops, often at its first step in the second functional, once it is predicted to gain under 4 meV more in the first or 8 meV in the second, and that gain is counted. One that runs out of steps may have up to 50 meV left. The size correction (after Kumagai and Oba) uses a static permittivity of 19 to 84 by axis. Of three sites it is on the one that is lowest at a charge of +1, by 0.06 and 0.16 eV in PBEsol. Its other charges were started only there, and on another site its levels may differ.", "Only the nearest neighbours are listed, so longer bonds may be left out.", "In such a compound of Pb and Ti, HSE06's gap may be too wide as well as too narrow, and the levels' depths err with it.", "The remaining notes are on the crystal's structure and ground state.", "The gap in r²SCAN is typically 20 to 30% too narrow, by our tests."], "caution": "Some of these results are doubtful; see the notes after them.", "values": {"host_band_gap_eV": 3.21, "stable_charges": [1, 0], "further_charges_may_be_stable": true, "transition_levels": [{"charges": "+1/0", "above_valence_band_eV": 2.95, "below_conduction_band_eV": 0.25}]}, "structure": {"cell": {"a": 5.526, "b": 27.645, "c": 4.381}, "sites": [["Pb", "2a", 0, 0, 0], ["Pb", "4e", 0, 0.2004, -0.0056], ["Pb", "4e", 0, 0.3974, 0.9962], ["Zr", "2b", 0, 0.5, 0.4433], ["Ti", "4e", 0, 0.1025, 0.4478], ["Ti", "4e", 0, 0.2991, 0.4461], ["O", "2b", 0, 0.5, 0.8924], ["O", "4c", 0.25, 0.25, 0.3507], ["O", "4e", 0, 0.103, 0.8459], ["O", "4e", 0, 0.2997, 0.8443], ["O", "8f", 0.2403, 0.0529, 0.3517], ["O", "8f", 0.2484, 0.3485, 0.3477]], "relaxed_in": "r²SCAN", "starting_structure": "a calculated one from the Materials Project"}, "ground_state": {"method": "r²SCAN", "program": "our DFT code", "energy_above_hull_meV_per_atom": 10, "magnetic_order": "none"}, "notes_on_the_results": {"notes": ["VASP then ran HSE06 on two of the defect's structures and on the perfect cell, with the atoms held. Those are the states that were stable in r²SCAN or might become so, and the hybrid hasn't tested any other charge. The valence-band top is the perfect cell's highest level, moved by r²SCAN's step from its k-point to the true top, and the gap of 3.2 eV is HSE06's by our DFT code. These values leave out spin–orbit coupling, which narrows the ground state's gap by 0.03 eV.", "As the Fermi level rises through the gap, the defect's charge goes from +1 to 0. (+1/0) lies 2.95 eV above the valence-band top and 0.25 eV below the conduction-band bottom. No negative state was found to be stable in the gap (but no starting structure put a second electron into the first one's distortion).", "Counting from the valence-band top, the study from r²SCAN's energies, in the same gap, has (+1/0) at 3.00 eV. That study's energy at a charge of 0 isn't plain r²SCAN's, whose self-interaction tends to spread a carrier. The trapped electron's energy is taken from its orbital, as calculated in the same structure without that carrier.", "At a charge of +1, it has 8 O at 2.26 to 2.83 Å, where Pb had 8 O at 2.48 to 2.84 Å. At a charge of 0, with one unpaired electron and 79% of the atoms' spin on one Ti, it has 8 O at 2.27 to 2.85 Å, where Pb had 8 O at 2.48 to 2.84 Å.", "At a charge of 0, HSE06 leaves a force of 0.9 eV/Å, net of any in the perfect cell, on an atom, so that state might gain up to some tenths of an eV by relaxing.", "Spin–orbit coupling is left out, and could move a level in the 6p shell of Bi by half an eV or more, though hardly one in its 6s shell. At a charge of −1 the extra electrons spread widely from each of the search's usual starting structures that settled in PBEsol, whose conduction band lies too low. So four distorted starting structures were relaxed again at a k-point where that band lies 0.21 eV higher. None gave a settled structure with those electrons localised in the gap. A DX centre isn't ruled out."], "on_the_method": {"known_error": "Twenty donors' levels were 0.13 eV from measured ones on average, but the eight deeper than 0.1 eV were 0.3 off and the worst 1.2."}}, "run_times": {"this_property": ["Our DFT code, r²SCAN single point (25 atoms, 30 k-points): 22 s on 4 vCPUs (AMD EPYC).", "Our DFT code, HSE06 single point with band energies (25 atoms, 30 k-points, bands at 4 k-points): 4.1 min on 16 vCPUs (AMD EPYC).", "Our DFT code, r²SCAN single point with band energies (25 atoms, 72 k-points, bands at 4 k-points): 44 s on 4 vCPUs (AMD EPYC).", "Our DFT code, r²SCAN DFPT Γ-point phonons, permittivity and Born charges with their ground state (25 atoms, 30 k-points, further k-points of its own for the field's response): 2.4 min on 16 vCPUs (AMD EPYC).", "Our DFT code, r²SCAN DFPT Γ-point phonons with their ground state (25 atoms, 100 k-points): 3.1 min on 16 vCPUs (AMD EPYC).", "pydefect, finite-size charge corrections, 20 runs: 2 to 5 s each on 4 vCPUs, summing to 57 s.", "Its runs, timed or not, include those on the perfect crystal, and the semilocal search for the defect's structures."]}}